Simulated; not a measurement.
{"material": "amorphous Si₀.₇Al₀.₃O₁.₈₅ on GaAs", "family": "amorphous insulators on silicon, germanium and other cubic channels", "design": {"channel": "GaAs", "host": "Si", "guest": "Al", "share": 0.3, "nitrogen": 0}, "what": "one periodic stack of amorphous Si₀.₇Al₀.₃O₁.₈₅ and GaAs(001), with two interfaces", "formula": "Al16Ga48As40O110Si37", "method": "A stack is periodic, with two abrupt interfaces on GaAs(001), and has no native oxide, interlayer, hydrogen or fixed charge. Both of the channel's faces end in Ga. The insulator has just enough extra anions to take the electrons of the faces' cut bonds. The insulator was melted and quenched between the faces by the learned potential PET-MAD, with every mass set to 25 u, under restraints that keep the channel whole, its back bonds free of anions, the anions apart and the film unpolarised. Then r²SCAN relaxed it for up to about eight steps at one k-point, with the channel's inner planes held, and lined up the two sides by the potentials at their atoms. The insulator's edges are medians over 6 cells of the glass alone, which PET-MAD quenched and r²SCAN relaxed. They are from PBE0 with 1/ε∞ of exact exchange, in one snapshot of PET-MAD's zero-point and 300 K vibrations. The channel's edges are HSE06's at r²SCAN's lattice, with the valence edge raised as spin–orbit coupling raises r²SCAN's. The code is our DFT code, but for the channel's lattice and spin–orbit shift and the glass's ε∞, which are VASP's.", "check_against_measurements": {"summary": "This method failed its check, against internal photoemission from one group on 12 channels and photoemission from seven groups on silicon. Between channels, a change in the insulator's conduction edge over the channel's valence edge was 0.68 eV off (root mean square), where 0.5 was allowed and predicting no change gives 0.70. A change of insulator was 0.69 eV off for electrons, against 0.64, and 0.87 for holes, against 0.92. Without silica, both were about twice as far off as predicting no change. Against internal photoemission, the conduction edges of insulators other than silica lay 0.5 eV too low on silicon, on average, and 0.5 eV too high on germanium. Barriers for holes were 0.7 eV too high on average, and Al₂O₃'s and HfO₂'s on silicon 0.9 to 2.3 eV too high. Nine of the alloy channels weren't compared, SiGe among them. The channel's gap, which the barrier for electrons subtracts, is unchecked, as are the density, the permittivity and the bonds.", "properties": {}}, "caveats": ["The potential feels no long-range field, and it sets where the ions near the interface end up, and so the interface's dipole. Melting eight pairs again in r²SCAN moved their mean barriers by up to 0.7 eV, and the standard errors leave that out.", "A stack has a gap if r²SCAN gives it over 0.3 eV at its one k-point. The others are averaged in, and the mean is unsound if they are the majority.", "By our own rule, a cell is partly crystallised if its cations' strongest Bragg peak is over half a perfect crystal's. Glassy ones have 0.15 to 0.4 of it, and some lie between.", "The hybrid's gaps of these glasses can miss those of real films by about 2 eV either way. Silica's is 9.9 eV against a measured 8.9 (Afanas'ev and Stesmans, 2000)."], "this_stack": {"electron_barrier_ev": 2.733, "hole_barrier_ev": 4.973, "r2scan_gap_at_one_k_point_ev": 1.64}, "mean_of_all_stacks": {"electron_barrier_ev": 3.763, "hole_barrier_ev": 3.944, "percent_with_a_gap": 90.0}, "partly_crystallised": false, "strongest_bragg_peak_of_the_cations": 0.22, "mean_atom_of_the_channel_faces": {"bonds_to_insulator_anions": 2.0, "bonds_to_insulator_cations": 0.188, "bonds_along_the_face": 0.0, "share_with_under_four_bonds": 0.0}, "largest_force_left_ev_angstrom": 0.12, "quench_ps": 13.8, "structure_from_learned_potential": {"lattice_angstrom": [[11.336, 0.0, 0.0], [0.0, 11.336, 0.0], [0.0, 0.0, 34.141]], "sites_fractional": [["Ga", 0.9816, 0.9925, 0.4144], ["Ga", 0.1958, 0.1915, 0.417], ["Ga", 0.0135, 0.5303, 0.4078], ["Ga", 0.242, 0.7454, 0.4092], ["Ga", 0.5369, 0.0624, 0.4172], ["Ga", 0.7643, 0.2472, 0.4176], ["Ga", 0.5645, 0.5548, 0.4152], ["Ga", 0.7677, 0.794, 0.4119], ["As", 0.1228, 0.367, 0.3777], ["As", 0.3717, 0.1332, 0.3756], ["As", 0.1259, 0.8839, 0.3725], ["As", 0.396, 0.6324, 0.3762], ["As", 0.6412, 0.3868, 0.3775], ["As", 0.8782, 0.1301, 0.3713], ["As", 0.6224, 0.9003, 0.3742], ["As", 0.8706, 0.6402, 0.3718], ["Ga", 0.0029, 0.2526, 0.3319], ["Ga", 0.2571, 0.0043, 0.332], ["Ga", 0.006, 0.7542, 0.3312], ["Ga", 0.256, 0.4981, 0.3357], ["Ga", 0.5005, 0.26, 0.3345], ["Ga", 0.7526, 0.0076, 0.3314], ["Ga", 0.5082, 0.7614, 0.3329], ["Ga", 0.7545, 0.5044, 0.3315], ["As", 0.125, 0.125, 0.2905], ["As", 0.375, 0.375, 0.2905], ["As", 0.125, 0.625, 0.2905], ["As", 0.375, 0.875, 0.2905], ["As", 0.625, 0.125, 0.2905], ["As", 0.875, 0.375, 0.2905], ["As", 0.625, 0.625, 0.2905], ["As", 0.875, 0.875, 0.2905], ["Ga", 0.0, 0.0, 0.249], ["Ga", 0.25, 0.25, 0.249], ["Ga", 0.0, 0.5, 0.249], ["Ga", 0.25, 0.75, 0.249], ["Ga", 0.5, 0.0, 0.249], ["Ga", 0.75, 0.25, 0.249], ["Ga", 0.5, 0.5, 0.249], ["Ga", 0.75, 0.75, 0.249], ["As", 0.125, 0.375, 0.2075], ["As", 0.375, 0.125, 0.2075], ["As", 0.125, 0.875, 0.2075], ["As", 0.375, 0.625, 0.2075], ["As", 0.625, 0.375, 0.2075], ["As", 0.875, 0.125, 0.2075], ["As", 0.625, 0.875, 0.2075], ["As", 0.875, 0.625, 0.2075], ["Ga", 0.0, 0.25, 0.166], ["Ga", 0.25, 0.0, 0.166], ["Ga", 0.0, 0.75, 0.166], ["Ga", 0.25, 0.5, 0.166], ["Ga", 0.5, 0.25, 0.166], ["Ga", 0.75, 0.0, 0.166], ["Ga", 0.5, 0.75, 0.166], ["Ga", 0.75, 0.5, 0.166], ["As", 0.125, 0.125, 0.1245], ["As", 0.375, 0.375, 0.1245], ["As", 0.125, 0.625, 0.1245], ["As", 0.375, 0.875, 0.1245], ["As", 0.625, 0.125, 0.1245], ["As", 0.875, 0.375, 0.1245], ["As", 0.625, 0.625, 0.1245], ["As", 0.875, 0.875, 0.1245], ["Ga", 0.9939, 0.0037, 0.0833], ["Ga", 0.2453, 0.2548, 0.0811], ["Ga", 0.9945, 0.5051, 0.0809], ["Ga", 0.2557, 0.7413, 0.0854], ["Ga", 0.5005, 0.001, 0.085], ["Ga", 0.7495, 0.2498, 0.0813], ["Ga", 0.504, 0.4912, 0.0835], ["Ga", 0.7541, 0.7556, 0.0824], ["As", 0.1122, 0.3747, 0.037], ["As", 0.3809, 0.1238, 0.0419], ["As", 0.1361, 0.8787, 0.0496], ["As", 0.3695, 0.6076, 0.0441], ["As", 0.635, 0.3845, 0.0395], ["As", 0.8597, 0.1136, 0.0383], ["As", 0.6219, 0.88, 0.0429], ["As", 0.8806, 0.6456, 0.038], ["Ga", 0.9993, 0.2229, 0.9989], ["Ga", 0.2932, 0.9568, 0.0087], ["Ga", 0.025, 0.774, 0.0006], ["Ga", 0.2131, 0.5312, 0.9993], ["Ga", 0.5098, 0.249, 0.0037], ["Ga", 0.7078, 0.01, 0.9927], ["Ga", 0.5085, 0.7318, 0.0094], ["Ga", 0.7276, 0.5507, 0.9977], ["Al", 0.6798, 0.9678, 0.569], ["O", 0.1626, 0.5074, 0.7955], ["Si", 0.5192, 0.7773, 0.6181], ["Si", 0.2403, 0.4968, 0.7557], ["O", 0.6995, 0.8943, 0.8029], ["Al", 0.2727, 0.7708, 0.9571], ["O", 0.297, 0.8152, 0.5476], ["O", 0.1547, 0.1787, 0.6991], ["Si", 0.4295, 0.1084, 0.5726], ["O", 0.626, 0.7406, 0.7399], ["O", 0.3275, 0.6769, 0.9219], ["Si", 0.4315, 0.3152, 0.6382], ["O", 0.2812, 0.9598, 0.4914], ["O", 0.7714, 0.0772, 0.5861], ["Al", 0.1811, 0.3246, 0.6865], ["O", 0.9281, 0.8547, 0.8116], ["Si", 0.2936, 0.8904, 0.5879], ["Si", 0.1125, 0.8494, 0.7168], ["O", 0.2758, 0.2083, 0.4695], ["O", 0.678, 0.6679, 0.518], ["O", 0.0731, 0.7921, 0.7578], ["O", 0.9121, 0.6793, 0.5202], ["O", 0.1184, 0.5549, 0.5239], ["O", 0.0409, 0.7852, 0.6796], ["Si", 0.1916, 0.4671, 0.557], ["O", 0.0125, 0.5459, 0.464], ["O", 0.5089, 0.4861, 0.5449], ["Si", 0.6274, 0.7581, 0.7857], ["O", 0.5938, 0.4216, 0.7587], ["O", 0.482, 0.0732, 0.8211], ["Al", 0.996, 0.3697, 0.6202], ["O", 0.4574, 0.7846, 0.4912], ["Si", 0.8842, 0.151, 0.5722], ["Al", 0.5583, 0.9357, 0.8251], ["O", 0.201, 0.5531, 0.8714], ["O", 0.7344, 0.1212, 0.9061], ["O", 0.3025, 0.3218, 0.6545], ["O", 0.6912, 0.6508, 0.8066], ["O", 0.3344, 0.0484, 0.8913], ["O", 0.7826, 0.8945, 0.6845], ["O", 0.0508, 0.1267, 0.7852], ["O", 0.4512, 0.2144, 0.6042], ["Si", 0.8897, 0.618, 0.613], ["O", 0.419, 0.641, 0.7023], ["Al", 0.5604, 0.1471, 0.7003], ["O", 0.538, 0.5374, 0.4714], ["Al", 0.5669, 0.6622, 0.7009], ["O", 0.5801, 0.97, 0.8769], ["Si", 0.1149, 0.5708, 0.8339], ["O", 0.2102, 0.6108, 0.7291], ["O", 0.9196, 0.2802, 0.9578], ["O", 0.0606, 0.9807, 0.7172], ["Si", 0.9009, 0.4025, 0.848], ["O", 0.9955, 0.0495, 0.5702], ["Al", 0.6687, 0.5004, 0.8078], ["Si", 0.3234, 0.8232, 0.5001], ["Si", 0.048, 0.0976, 0.6892], ["O", 0.8734, 0.3946, 0.8937], ["Si", 0.7863, 0.7289, 0.5395], ["O", 0.0949, 0.4223, 0.5858], ["O", 0.4847, 0.114, 0.743], ["O", 0.4728, 0.441, 0.6195], ["O", 0.238, 0.4687, 0.9471], ["Si", 0.8255, 0.9402, 0.8243], ["O", 0.6509, 0.5304, 0.6879], ["O", 0.5718, 0.035, 0.6689], ["O", 0.8063, 0.3845, 0.7015], ["O", 0.6554, 0.1489, 0.4353], ["Si", 0.9721, 0.5546, 0.5094], ["Al", 0.4698, 0.0909, 0.8752], ["Al", 0.6517, 0.9123, 0.6611], ["O", 0.2196, 0.3797, 0.7323], ["Si", 0.1655, 0.0763, 0.8071], ["Si", 0.6401, 0.2068, 0.9281], ["O", 0.3895, 0.8354, 0.6178], ["O", 0.8826, 0.881, 0.4351], ["O", 0.1032, 0.0535, 0.9109], ["O", 0.2442, 0.2482, 0.9155], ["O", 0.8665, 0.4778, 0.6247], ["Al", 0.8015, 0.5123, 0.6719], ["O", 0.7092, 0.9287, 0.9455], ["O", 0.5708, 0.7686, 0.6633], ["O", 0.6903, 0.2196, 0.7182], ["O", 0.6097, 0.1449, 0.9721], ["Si", 0.8354, 0.3776, 0.9383], ["O", 0.9161, 0.1581, 0.6954], ["O", 0.5342, 0.4595, 0.8273], ["Al", 0.5762, 0.6915, 0.4824], ["O", 0.8023, 0.9242, 0.8711], ["O", 0.2415, 0.7311, 0.4732], ["O", 0.8412, 0.0771, 0.8131], ["O", 0.7944, 0.6682, 0.5835], ["O", 0.9541, 0.2748, 0.8349], ["O", 0.3743, 0.1492, 0.5305], ["Si", 0.0912, 0.9927, 0.9539], ["Si", 0.2867, 0.6834, 0.697], ["O", 0.8451, 0.3175, 0.4581], ["O", 0.284, 0.0912, 0.7818], ["O", 0.5262, 0.2946, 0.6775], ["O", 0.8958, 0.4425, 0.5225], ["O", 0.4061, 0.3167, 0.9696], ["O", 0.2196, 0.9212, 0.9582], ["Si", 0.2915, 0.549, 0.9068], ["O", 0.2606, 0.4512, 0.4647], ["Si", 0.3093, 0.3421, 0.4898], ["O", 0.8316, 0.5004, 0.9612], ["Si", 0.5513, 0.4294, 0.5041], ["Al", 0.8912, 0.816, 0.6643], ["O", 0.9227, 0.2475, 0.6036], ["O", 0.5083, 0.6544, 0.5957], ["O", 0.3171, 0.0288, 0.5886], ["Si", 0.0266, 0.9684, 0.6074], ["O", 0.3866, 0.8262, 0.988], ["Al", 0.6331, 0.3805, 0.7093], ["O", 0.1798, 0.1516, 0.8472], ["O", 0.9945, 0.8905, 0.9625], ["O", 0.0534, 0.0489, 0.6446], ["Si", 0.9291, 0.1857, 0.7994], ["Si", 0.4156, 0.1428, 0.7817], ["O", 0.9328, 0.8673, 0.6179], ["Al", 0.1177, 0.7348, 0.6343], ["O", 0.3765, 0.5014, 0.7713], ["O", 0.5061, 0.807, 0.8055], ["O", 0.2392, 0.6662, 0.6528], ["O", 0.3855, 0.4406, 0.9003], ["O", 0.1025, 0.7125, 0.8294], ["O", 0.6476, 0.6942, 0.4357], ["O", 0.4216, 0.28, 0.7934], ["O", 0.3025, 0.5429, 0.5749], ["O", 0.1455, 0.9366, 0.8157], ["O", 0.6275, 0.8708, 0.6081], ["O", 0.452, 0.337, 0.4898], ["Si", 0.352, 0.0861, 0.4887], ["O", 0.1581, 0.6825, 0.9803], ["O", 0.6786, 0.3691, 0.509], ["Si", 0.2145, 0.1251, 0.892], ["O", 0.8476, 0.6618, 0.6589], ["O", 0.5414, 0.0308, 0.5616], ["O", 0.4627, 0.0519, 0.4638], ["O", 0.154, 0.8733, 0.6056], ["O", 0.1542, 0.6131, 0.4173], ["O", 0.7881, 0.4244, 0.8216], ["O", 0.606, 0.6397, 0.9819], ["O", 0.2504, 0.3583, 0.5327], ["O", 0.0524, 0.3808, 0.6663], ["O", 0.8554, 0.2159, 0.5299], ["Si", 0.8327, 0.2477, 0.7182], ["Al", 0.176, 0.5806, 0.4687], ["Si", 0.7112, 0.9805, 0.9021], ["O", 0.6963, 0.3321, 0.9374], ["Si", 0.444, 0.5303, 0.584], ["Si", 0.4726, 0.4125, 0.7883], ["O", 0.7635, 0.8676, 0.5413], ["O", 0.0978, 0.0979, 0.9858], ["O", 0.8725, 0.2569, 0.7632], ["O", 0.0247, 0.6478, 0.6069], ["Si", 0.0656, 0.824, 0.8035], ["O", 0.9909, 0.5117, 0.8441], ["Si", 0.818, 0.3304, 0.5041], ["O", 0.5233, 0.2081, 0.9014], ["O", 0.0915, 0.0894, 0.437], ["O", 0.2503, 0.8233, 0.708], ["Si", 0.3286, 0.3503, 0.9329]]}, "structure_after_r2scan": {"lattice_angstrom": [[11.336, 0.0, 0.0], [0.0, 11.336, 0.0], [0.0, 0.0, 34.141]], "sites_fractional": [["Ga", 0.9809, 0.9844, 0.4138], ["Ga", 0.195, 0.1834, 0.4161], ["Ga", 0.011, 0.5205, 0.4075], ["Ga", 0.2393, 0.7349, 0.4098], ["Ga", 0.5324, 0.0539, 0.4156], ["Ga", 0.7607, 0.2382, 0.4168], ["Ga", 0.5616, 0.5464, 0.4141], ["Ga", 0.7648, 0.786, 0.4113], ["As", 0.1212, 0.3599, 0.3773], ["As", 0.3696, 0.1301, 0.3748], ["As", 0.1266, 0.876, 0.373], ["As", 0.3943, 0.6276, 0.3759], ["As", 0.6409, 0.3816, 0.377], ["As", 0.8769, 0.1239, 0.3712], ["As", 0.621, 0.8947, 0.3738], ["As", 0.8702, 0.6345, 0.372], ["Ga", 0.9997, 0.249, 0.3315], ["Ga", 0.2544, 0.0007, 0.3321], ["Ga", 0.0039, 0.7512, 0.3312], ["Ga", 0.2533, 0.495, 0.3359], ["Ga", 0.4998, 0.258, 0.3344], ["Ga", 0.7503, 0.0041, 0.3312], ["Ga", 0.5059, 0.7584, 0.3327], ["Ga", 0.7526, 0.5018, 0.3312], ["As", 0.125, 0.125, 0.2905], ["As", 0.375, 0.375, 0.2905], ["As", 0.125, 0.625, 0.2905], ["As", 0.375, 0.875, 0.2905], ["As", 0.625, 0.125, 0.2905], ["As", 0.875, 0.375, 0.2905], ["As", 0.625, 0.625, 0.2905], ["As", 0.875, 0.875, 0.2905], ["Ga", 0.0, 0.0, 0.249], ["Ga", 0.25, 0.25, 0.249], ["Ga", 0.0, 0.5, 0.249], ["Ga", 0.25, 0.75, 0.249], ["Ga", 0.5, 0.0, 0.249], ["Ga", 0.75, 0.25, 0.249], ["Ga", 0.5, 0.5, 0.249], ["Ga", 0.75, 0.75, 0.249], ["As", 0.125, 0.375, 0.2075], ["As", 0.375, 0.125, 0.2075], ["As", 0.125, 0.875, 0.2075], ["As", 0.375, 0.625, 0.2075], ["As", 0.625, 0.375, 0.2075], ["As", 0.875, 0.125, 0.2075], ["As", 0.625, 0.875, 0.2075], ["As", 0.875, 0.625, 0.2075], ["Ga", 0.0, 0.25, 0.166], ["Ga", 0.25, 0.0, 0.166], ["Ga", 0.0, 0.75, 0.166], ["Ga", 0.25, 0.5, 0.166], ["Ga", 0.5, 0.25, 0.166], ["Ga", 0.75, 0.0, 0.166], ["Ga", 0.5, 0.75, 0.166], ["Ga", 0.75, 0.5, 0.166], ["As", 0.125, 0.125, 0.1245], ["As", 0.375, 0.375, 0.1245], ["As", 0.125, 0.625, 0.1245], ["As", 0.375, 0.875, 0.1245], ["As", 0.625, 0.125, 0.1245], ["As", 0.875, 0.375, 0.1245], ["As", 0.625, 0.625, 0.1245], ["As", 0.875, 0.875, 0.1245], ["Ga", 0.996, 0.0018, 0.0832], ["Ga", 0.2469, 0.2517, 0.0809], ["Ga", 0.995, 0.5026, 0.0811], ["Ga", 0.2562, 0.7403, 0.0853], ["Ga", 0.5007, 0.0001, 0.0845], ["Ga", 0.75, 0.2489, 0.0813], ["Ga", 0.5046, 0.4898, 0.0832], ["Ga", 0.7542, 0.7535, 0.0826], ["As", 0.1099, 0.3675, 0.0373], ["As", 0.3793, 0.1181, 0.04], ["As", 0.1359, 0.875, 0.0485], ["As", 0.3686, 0.6047, 0.0435], ["As", 0.6344, 0.3812, 0.0385], ["As", 0.8581, 0.1085, 0.0387], ["As", 0.6193, 0.8742, 0.0425], ["As", 0.879, 0.6399, 0.038], ["Ga", 0.9977, 0.2148, 0.9988], ["Ga", 0.2943, 0.9474, 0.0066], ["Ga", 0.0218, 0.7662, 0.0007], ["Ga", 0.2103, 0.5235, 0.0007], ["Ga", 0.5109, 0.2432, 0.0025], ["Ga", 0.7085, 0.0036, 0.9933], ["Ga", 0.5081, 0.7255, 0.0074], ["Ga", 0.7265, 0.5449, 0.9967], ["Al", 0.6737, 0.9432, 0.5705], ["O", 0.1708, 0.4944, 0.7983], ["Si", 0.5127, 0.7535, 0.6195], ["Si", 0.2277, 0.4678, 0.7558], ["O", 0.6965, 0.8731, 0.804], ["Al", 0.2665, 0.7589, 0.9562], ["O", 0.2906, 0.7902, 0.5476], ["O", 0.1529, 0.1488, 0.6962], ["Si", 0.4216, 0.0837, 0.5734], ["O", 0.6183, 0.7167, 0.7415], ["O", 0.3077, 0.664, 0.9188], ["Si", 0.4258, 0.2908, 0.64], ["O", 0.281, 0.9419, 0.4928], ["O", 0.7642, 0.0564, 0.5852], ["Al", 0.1721, 0.2983, 0.688], ["O", 0.9257, 0.84, 0.8113], ["Si", 0.2863, 0.8658, 0.5875], ["Si", 0.1063, 0.8224, 0.7171], ["O", 0.2771, 0.1911, 0.4696], ["O", 0.6791, 0.6468, 0.5167], ["O", 0.0682, 0.7675, 0.7585], ["O", 0.9123, 0.6604, 0.5213], ["O", 0.1177, 0.5344, 0.5244], ["O", 0.0349, 0.758, 0.6797], ["Si", 0.1889, 0.4447, 0.5569], ["O", 0.0117, 0.5316, 0.4642], ["O", 0.5069, 0.4703, 0.5445], ["Si", 0.6254, 0.735, 0.7875], ["O", 0.5908, 0.3952, 0.7593], ["O", 0.4775, 0.0471, 0.8223], ["Al", 0.9923, 0.3442, 0.6195], ["O", 0.4568, 0.7668, 0.4928], ["Si", 0.8786, 0.1277, 0.5712], ["Al", 0.5551, 0.911, 0.8279], ["O", 0.1656, 0.527, 0.8755], ["O", 0.7362, 0.1069, 0.9051], ["O", 0.3008, 0.3063, 0.6592], ["O", 0.6934, 0.6277, 0.807], ["O", 0.3331, 0.0333, 0.8927], ["O", 0.7779, 0.8673, 0.6852], ["O", 0.0478, 0.1066, 0.786], ["O", 0.4379, 0.1861, 0.6069], ["Si", 0.8842, 0.591, 0.6128], ["O", 0.412, 0.6157, 0.7024], ["Al", 0.5584, 0.1227, 0.7013], ["O", 0.5378, 0.5217, 0.4706], ["Al", 0.5597, 0.6379, 0.7024], ["O", 0.58, 0.9527, 0.8784], ["Si", 0.1012, 0.5527, 0.8339], ["O", 0.2002, 0.5782, 0.727], ["O", 0.9165, 0.2686, 0.9573], ["O", 0.055, 0.954, 0.7168], ["Si", 0.8926, 0.3854, 0.8476], ["O", 0.9871, 0.0226, 0.5694], ["Al", 0.6588, 0.48, 0.8105], ["Si", 0.322, 0.8046, 0.5007], ["Si", 0.0429, 0.07, 0.6885], ["O", 0.8898, 0.3919, 0.8942], ["Si", 0.7844, 0.7059, 0.5401], ["O", 0.0919, 0.3974, 0.5854], ["O", 0.485, 0.0917, 0.7444], ["O", 0.4695, 0.4115, 0.6185], ["O", 0.2313, 0.4541, 0.9485], ["Si", 0.8221, 0.9229, 0.825], ["O", 0.6453, 0.5066, 0.6887], ["O", 0.5679, 0.0097, 0.6701], ["O", 0.802, 0.3605, 0.701], ["O", 0.6461, 0.146, 0.4341], ["Si", 0.9724, 0.5361, 0.5098], ["Al", 0.4692, 0.0731, 0.8766], ["Al", 0.6458, 0.886, 0.6626], ["O", 0.1855, 0.3497, 0.736], ["Si", 0.1644, 0.0575, 0.8074], ["Si", 0.6433, 0.1961, 0.9265], ["O", 0.3843, 0.8143, 0.6175], ["O", 0.8789, 0.875, 0.434], ["O", 0.0986, 0.0395, 0.9099], ["O", 0.2403, 0.2334, 0.9157], ["O", 0.8612, 0.4511, 0.6246], ["Al", 0.794, 0.4869, 0.6713], ["O", 0.7093, 0.9178, 0.9468], ["O", 0.5619, 0.7458, 0.665], ["O", 0.6888, 0.195, 0.7182], ["O", 0.6146, 0.1406, 0.9713], ["Si", 0.8377, 0.3695, 0.9374], ["O", 0.9127, 0.1328, 0.6956], ["O", 0.5164, 0.4525, 0.825], ["Al", 0.5757, 0.6755, 0.482], ["O", 0.8012, 0.9075, 0.8717], ["O", 0.2415, 0.7136, 0.4732], ["O", 0.8361, 0.0597, 0.813], ["O", 0.7888, 0.6403, 0.5833], ["O", 0.9491, 0.2588, 0.8346], ["O", 0.3779, 0.1297, 0.5306], ["Si", 0.0859, 0.9819, 0.9537], ["Si", 0.2792, 0.6552, 0.6968], ["O", 0.8436, 0.3024, 0.4581], ["O", 0.2814, 0.0724, 0.7811], ["O", 0.5242, 0.2695, 0.678], ["O", 0.8961, 0.4235, 0.5226], ["O", 0.411, 0.3083, 0.9663], ["O", 0.2133, 0.9088, 0.9572], ["Si", 0.2697, 0.5335, 0.9069], ["O", 0.2592, 0.4337, 0.4645], ["Si", 0.309, 0.3245, 0.4895], ["O", 0.83, 0.4913, 0.9605], ["Si", 0.5505, 0.4145, 0.5036], ["Al", 0.8856, 0.7893, 0.6643], ["O", 0.9199, 0.2222, 0.6028], ["O", 0.5033, 0.6289, 0.5982], ["O", 0.3054, 0.0048, 0.5865], ["Si", 0.0179, 0.9412, 0.6065], ["O", 0.3852, 0.8168, 0.9846], ["Al", 0.6299, 0.3555, 0.7101], ["O", 0.182, 0.1335, 0.8469], ["O", 0.9881, 0.881, 0.9623], ["O", 0.0436, 0.0203, 0.6441], ["Si", 0.926, 0.1668, 0.7998], ["Si", 0.4149, 0.1189, 0.7832], ["O", 0.9253, 0.8392, 0.6176], ["Al", 0.1119, 0.709, 0.6341], ["O", 0.369, 0.4625, 0.7641], ["O", 0.5053, 0.7813, 0.8084], ["O", 0.2344, 0.6419, 0.6521], ["O", 0.3667, 0.4296, 0.8975], ["O", 0.0966, 0.6951, 0.8306], ["O", 0.6436, 0.6841, 0.4349], ["O", 0.4235, 0.2553, 0.7958], ["O", 0.2997, 0.5192, 0.5756], ["O", 0.1458, 0.9168, 0.8149], ["O", 0.6234, 0.8444, 0.6096], ["O", 0.4517, 0.3212, 0.4895], ["Si", 0.3517, 0.0684, 0.4885], ["O", 0.1538, 0.6721, 0.9806], ["O", 0.6775, 0.3537, 0.509], ["Si", 0.2127, 0.1095, 0.8926], ["O", 0.8413, 0.6352, 0.6585], ["O", 0.533, 0.0029, 0.5644], ["O", 0.4582, 0.0316, 0.4619], ["O", 0.1465, 0.8471, 0.6052], ["O", 0.1524, 0.6013, 0.417], ["O", 0.7663, 0.3921, 0.8273], ["O", 0.607, 0.6351, 0.9795], ["O", 0.2489, 0.3375, 0.5324], ["O", 0.0465, 0.3525, 0.6657], ["O", 0.8513, 0.1962, 0.5294], ["Si", 0.8306, 0.2244, 0.7182], ["Al", 0.1754, 0.5638, 0.4679], ["Si", 0.7121, 0.9661, 0.9032], ["O", 0.6998, 0.3233, 0.9322], ["Si", 0.4409, 0.5058, 0.5843], ["Si", 0.4664, 0.3888, 0.7869], ["O", 0.7598, 0.8442, 0.5433], ["O", 0.0946, 0.0897, 0.9843], ["O", 0.8711, 0.2368, 0.7629], ["O", 0.0191, 0.6213, 0.6069], ["Si", 0.0623, 0.8057, 0.8039], ["O", 0.9711, 0.4972, 0.8336], ["Si", 0.8164, 0.3131, 0.504], ["O", 0.5263, 0.1934, 0.8997], ["O", 0.0899, 0.083, 0.436], ["O", 0.2437, 0.7947, 0.7084], ["Si", 0.3227, 0.3388, 0.9323]]}, "definitions": "The barrier for holes is the channel's valence edge less the insulator's, and that for electrons is the insulator's conduction edge less the channel's. By our own rule, the glass's valence edge passes over one filled level for every 20 anions, which in oxides usually puts it 0.2 to 0.7 eV under the highest, and with nitrogen can put it further. Its conduction edge passes over up to as many empty levels that are spread over fewer than ten atoms.", "run_times": ["r²SCAN and HSE06 on the channel's crystal in our DFT code (8 atoms): 46 s on 16 vCPUs (Intel Xeon).", "melt, quench and vibrations of the glass with PET-MAD, 6 runs (114 atoms): 998 to 3,211 s each on 4 vCPUs (AMD EPYC, Intel Xeon).", "r²SCAN relaxation of the glass in our DFT code, 6 runs (114 atoms): 89 to 119 s each on 16 vCPUs (AMD EPYC).", "levels of the glass in our DFT code, once with HSE06 and twice with dielectric-dependent PBE0, 6 runs (114 atoms): 182 to 553 s each on 16 vCPUs (AMD EPYC).", "melt and quench of the insulator on the channel with PET-MAD, 10 runs (251 atoms): 594 to 1,567 s each on 16 vCPUs (AMD EPYC, Intel Xeon).", "r²SCAN relaxation of the stack in our DFT code, 10 runs (251 atoms): 137 to 491 s each on 16 vCPUs (AMD EPYC, Intel Xeon)."]}